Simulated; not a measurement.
{"series": "Permittivity and gap: perovskite BaTiO₃ with 1 Y for Ti in 8 formula units, made neutral, in the lowest arrangement found, stress-free", "what_changes": "what makes it neutral", "about": "These values are gathered from the members' own records, and the series may have further members that aren't given here. A pair of members is compared in the methods that have both. The methods disagree on it if two put it in opposite orders, each by more than any stated margin, and it's otherwise too close to tell if one is within that margin. Signs are counted likewise. A percentage is null where the mean size is within the margin. Agreement between methods doesn't show that they're right.", "quantities": [{"quantity": "1000 over the mean static permittivity", "methods_and_checks": ["DFT in VASP at 0 K, in small ordered cells, from structures that the learned potential PET-MAD proposed. Each functional has its own relaxations. A ferroelectric cell's permittivity is that of one frozen domain. So a dopant or strain that makes it more polar can lower it here, and yet raise it at room temperature, by bringing the Curie point nearer. No such permittivity has a check against measurements. Of the checks against measurements that bear on such cells, r²SCAN+rVV10 passed 2 and missed 3, as the members' records say. It missed the check of changes with doping and alloying. A doped cell is one arrangement in one shape of cell, either of which can decide the sign of a change."], "members": [{"member": "1 F for O", "note": "By formal charges, its ions' shifts give a polarisation in µC/cm² of 22 in r²SCAN+rVV10, 22.4 in PBEsol and 19.6 in the LDA. Its own record lists a doubt.", "r²SCAN+rVV10": 32.6, "PBEsol": 29.0, "LDA": 24.3}, {"member": "1 Nb for Ti", "note": "As the cell repeats, its added Nb and Y atoms form endless rows of sites under 4 Å apart. By formal charges, its ions' shifts give a polarisation in µC/cm² of 25.1 in r²SCAN+rVV10, 25.8 in PBEsol and 23.3 in the LDA. Its own record lists a doubt.", "r²SCAN+rVV10": 27.0, "PBEsol": 24.0, "LDA": 18.1}, {"member": "1 Ta for Ti", "note": "As the cell repeats, its added Ta and Y atoms form endless rows of sites under 4 Å apart. By formal charges, its ions' shifts give a polarisation in µC/cm² of 24 in r²SCAN+rVV10, 24.9 in PBEsol and 22.5 in the LDA. Its own record lists a doubt.", "r²SCAN+rVV10": 19.8, "PBEsol": 18.0, "LDA": 15.3}, {"member": "1 interstitial H", "note": "By formal charges, its ions' shifts give a polarisation in µC/cm² of 22.9 in r²SCAN+rVV10, 23.9 in PBEsol and 21.9 in the LDA. Its own record lists a doubt.", "r²SCAN+rVV10": 30.2, "PBEsol": 25.8, "LDA": 20.6}], "agreement": {"margin": 0.4, "all methods": {"on_each_member's_sign": {"agree": 4, "disagree": 0}, "on_each_pair's_order": {"agree": 6, "disagree": 0}}, "PBEsol against r²SCAN+rVV10": {"on_each_member's_sign": {"agree": 4, "disagree": 0}, "on_each_pair's_order": {"agree": 6, "disagree": 0}, "mean_difference": -3.2, "mean_absolute_difference_as_percent_of_the_mean_size": 11.7, "mean_absolute_difference_in_changes_between_members_as_percent_of_their_mean_size": 20.2}, "LDA against r²SCAN+rVV10": {"on_each_member's_sign": {"agree": 4, "disagree": 0}, "on_each_pair's_order": {"agree": 6, "disagree": 0}, "mean_difference": -7.82, "mean_absolute_difference_as_percent_of_the_mean_size": 28.6, "mean_absolute_difference_in_changes_between_members_as_percent_of_their_mean_size": 38.2}}}, {"quantity": "the permittivity between fields of ±1 MV/cm along the most polarisable axis", "methods_and_checks": ["DFT in VASP at 0 K, in small ordered cells, from structures that the learned potential PET-MAD proposed. Each functional has its own relaxations. Of the checks against measurements that bear on such cells, r²SCAN+rVV10 passed none and missed 1, as the members' records say. A doped cell is one arrangement in one shape of cell, either of which can decide the sign of a change."], "members": [{"member": "1 F for O", "note": "Its own record lists a doubt.", "r²SCAN+rVV10": 37.1, "PBEsol": 44.1, "LDA": 93.8}, {"member": "1 Nb for Ti", "note": "As the cell repeats, its added Nb and Y atoms form endless rows of sites under 4 Å apart. The field switches it in every functional. Its own record lists a doubt.", "r²SCAN+rVV10": 97.8, "PBEsol": 103.0, "LDA": 165.0}, {"member": "1 Ta for Ti", "note": "As the cell repeats, its added Ta and Y atoms form endless rows of sites under 4 Å apart. The field switches it in the LDA. Its own record lists a doubt.", "r²SCAN+rVV10": 71.3, "PBEsol": 77.2, "LDA": 201.0}, {"member": "1 interstitial H", "note": "The field switches it in r²SCAN+rVV10 and PBEsol. Its own record lists a doubt.", "r²SCAN+rVV10": 81.5, "PBEsol": 82.6, "LDA": 129.0}], "agreement": {"margin": 2.9, "all methods": {"on_each_member's_sign": {"agree": 4, "disagree": 0}, "on_each_pair's_order": {"agree": 4, "disagree": 2}}, "PBEsol against r²SCAN+rVV10": {"on_each_member's_sign": {"agree": 4, "disagree": 0}, "on_each_pair's_order": {"agree": 6, "disagree": 0}, "mean_difference": 4.8, "mean_absolute_difference_as_percent_of_the_mean_size": 6.7, "mean_absolute_difference_in_changes_between_members_as_percent_of_their_mean_size": 9.6}, "LDA against r²SCAN+rVV10": {"on_each_member's_sign": {"agree": 4, "disagree": 0}, "on_each_pair's_order": {"agree": 4, "disagree": 2}, "mean_difference": 75.3, "mean_absolute_difference_as_percent_of_the_mean_size": 104.7, "mean_absolute_difference_in_changes_between_members_as_percent_of_their_mean_size": 133.7}}}, {"quantity": "the gap, in eV", "methods_and_checks": ["DFT in VASP at 0 K, in small ordered cells, from structures that the learned potential PET-MAD proposed. Each functional has its own relaxations, but for the hybrids and any G₀W₀, which are on the r²SCAN+rVV10 structures. Of the checks against measurements that bear on such cells, HSE06 passed 1 and missed none, as the members' records say. A doped cell is one arrangement in one shape of cell, either of which can decide the sign of a change."], "members": [{"member": "1 F for O", "note": "Its own record lists a doubt.", "r²SCAN+rVV10": 2.75, "PBEsol": 2.36, "LDA": 2.21, "HSE06": 3.93, "dielectric-dependent hybrid": 4.12}, {"member": "1 Nb for Ti", "note": "As the cell repeats, its added Nb and Y atoms form endless rows of sites under 4 Å apart. Its own record lists a doubt.", "r²SCAN+rVV10": 2.56, "PBEsol": 2.15, "LDA": 1.97, "HSE06": 3.66, "dielectric-dependent hybrid": 3.83}, {"member": "1 Ta for Ti", "note": "As the cell repeats, its added Ta and Y atoms form endless rows of sites under 4 Å apart. Its own record lists a doubt.", "r²SCAN+rVV10": 2.5, "PBEsol": 2.1, "LDA": 1.96, "HSE06": 3.63, "dielectric-dependent hybrid": 3.81}, {"member": "1 interstitial H", "note": "Its own record lists a doubt.", "r²SCAN+rVV10": 2.86, "PBEsol": 2.43, "LDA": 2.28, "HSE06": 4.02, "dielectric-dependent hybrid": 4.19}], "agreement": {"margin": 0.02, "all methods": {"on_each_member's_sign": {"agree": 4, "disagree": 0}, "on_each_pair's_order": {"agree": 5, "disagree": 0, "too_close_to_tell": 1}}, "PBEsol against r²SCAN+rVV10": {"on_each_member's_sign": {"agree": 4, "disagree": 0}, "on_each_pair's_order": {"agree": 6, "disagree": 0}, "mean_difference": -0.407, "mean_absolute_difference_as_percent_of_the_mean_size": 15.3, "mean_absolute_difference_in_changes_between_members_as_percent_of_their_mean_size": 10.2}, "LDA against r²SCAN+rVV10": {"on_each_member's_sign": {"agree": 4, "disagree": 0}, "on_each_pair's_order": {"agree": 5, "disagree": 0, "too_close_to_tell": 1}, "mean_difference": -0.562, "mean_absolute_difference_as_percent_of_the_mean_size": 21.1, "mean_absolute_difference_in_changes_between_members_as_percent_of_their_mean_size": 15.0}, "HSE06 against r²SCAN+rVV10": {"on_each_member's_sign": {"agree": 4, "disagree": 0}, "on_each_pair's_order": {"agree": 6, "disagree": 0}, "mean_difference": 1.14, "mean_absolute_difference_as_percent_of_the_mean_size": 42.8, "mean_absolute_difference_in_changes_between_members_as_percent_of_their_mean_size": 21.3}, "dielectric-dependent hybrid against r²SCAN+rVV10": {"on_each_member's_sign": {"agree": 4, "disagree": 0}, "on_each_pair's_order": {"agree": 5, "disagree": 0, "too_close_to_tell": 1}, "mean_difference": 1.32, "mean_absolute_difference_as_percent_of_the_mean_size": 49.5, "mean_absolute_difference_in_changes_between_members_as_percent_of_their_mean_size": 25.2}}}]}